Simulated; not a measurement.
{"formula": "CaHgPb", "space_group": "P6_3/mmc", "property": "plasma frequency and Fermi velocity", "method": {"name": "r²SCAN", "program": "The DFT code and BoltzTraP2 26.3.1", "known_error": "In our tests on 28 metals, its plasma frequencies missed the measured ones by 13% in the median and were mostly too high, most of all in the magnets Fe and FeSn, at 1.7 and 2.6 times the measured."}, "notes": ["BoltzTraP2 interpolated the bands from 4437 irreducible k-points. The sums over the Fermi surface are at 300 K, without spin–orbit coupling. The plasma frequency is Drude's, unscreened. All electrons are taken to have one mean free path λ, which isn't calculated. Correlations that make electrons heavier are left out.", "The remaining notes are on the crystal's structure and ground state.", "A real form can lie above another if it is made at high pressure or temperature. DFT can also misrank two forms, as r²SCAN puts rutile above anatase, and hcp Co above bcc."], "caution": "The crystal's structure or ground state is in some doubt; see the notes after the results.", "values": {"plasma_frequency_eV": 3.86, "rms_fermi_velocity_1e5_m_per_s": 7.16, "resistivity_times_mean_free_path_1e-16_ohm_m2": 25.6, "lowest_plasma_frequency_eV": 3.23, "highest_plasma_frequency_eV": 4.14, "resistivity_times_mean_free_path_along_best_axis_1e-16_ohm_m2": 23.1, "resistivity_times_mean_free_path_along_worst_axis_1e-16_ohm_m2": 32.6}, "structure": {"cell": {"a": 4.974, "c": 7.978}, "sites": [["Ca", "2a", 0, 0, 0], ["Hg", "2c", "1/3", "2/3", 0.25], ["Pb", "2d", "1/3", "2/3", 0.75]], "relaxed_in": "r²SCAN", "starting_structure": "a calculated one from the Materials Project"}, "ground_state": {"method": "r²SCAN", "program": "dft", "energy_above_hull_meV_per_atom": 96, "magnetic_order": "none"}, "notes_on_the_results": {"notes": ["The plasma frequency is 4.14 eV in the ab plane and 3.23 along c, with a root mean square of 3.86. On their own k-mesh, these sums have 0.32 states per eV and atom at the Fermi level.", "The resistivity times λ is 23.1 × 10⁻¹⁶ Ω m² in the ab plane and 32.6 along c, with a harmonic mean of 25.6.", "The remaining notes are on the crystal's structure and ground state.", "The crystal lies 96 meV per atom above another structure of this formula, one built by analogy with a form of CaHgSn, in space group P6_3mc."]}, "run_times": {"this_property": ["r²SCAN single point with band energies, 2 runs (6 atoms, 320 k-points): 14 s (bands at 56 k-points) and 18 s (bands at 105 k-points) on 4 vCPUs (AMD EPYC).", "r²SCAN single point with band energies, 10 runs (6 atoms, 320 k-points): from 8 s (bands at 280 k-points) to 41 s (bands at 2,218 k-points) on 16 vCPUs (AMD EPYC), summing to 3.3 min.", "BoltzTraP2, band interpolation and Boltzmann transport, 5 runs (6 atoms, 4 bands): from 16 s (105 irreducible k-points) to 40 s (1,596 irreducible k-points) on 4 vCPUs (AMD EPYC), summing to 1.9 min.", "BoltzTraP2, band interpolation and Boltzmann transport (6 atoms, 4 bands, 4,437 irreducible k-points): 2.2 min on 32 vCPUs (AMD EPYC).", "Together these used 2.2 vCPU-hours."]}}